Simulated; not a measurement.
{"formula": "LaNiRuB2", "space_group": "I-4m2", "property": "Bader charges", "method": {"name": "r²SCAN, with Bader's analysis of the density", "program": "our DFT code", "known_error": "In our tests on over 100 crystals, our DFT code's and VASP's mean charges of an element differed by 0.01 e in the median, and by about 0.3 e at most, in perchlorates, where our DFT code's match a calculation with all the electrons."}, "notes": ["A Bader charge is not an oxidation state: in a salt it's usually smaller, and in an alloy it also counts how the atoms share the space.", "Our own script averages the atoms' charges, and gives any maximum of the density on a bond between two like atoms of a non-metal or metalloid to those atoms.", "Electrons between the atoms, as in an electride, count as an atom's unless the density has a maximum there."], "values": {"mean_charges_e": {"La": 1.57, "Ni": -0.11, "Ru": -0.43, "B": -0.52}, "mean_basin_volumes_Å3": {"La": 21.0, "Ni": 11.8, "Ru": 16.1, "B": 11.7}}, "structure": {"cell": {"a": 3.715, "c": 10.476}, "sites": [["La", "2a", 0, 0, 0], ["Ni", "2c", 0, 0.5, 0.25], ["Ru", "2d", 0, 0.5, 0.75], ["B", "4e", 0, 0, 0.3369]], "relaxed_in": "r²SCAN", "starting_structure": "a calculated one, made by putting other elements into a structure from the Materials Project or the Crystallography Open Database and relaxing it with the learned potential PET-OMat"}, "ground_state": {"method": "r²SCAN", "program": "our DFT code", "energy_above_hull_meV_per_atom": 11, "magnetic_order": "none"}, "run_times": {"this_property": ["Our DFT code, r²SCAN single point with Bader charges (5 atoms, 1,200 k-points): 20 s on 4 vCPUs (AMD EPYC)."]}}